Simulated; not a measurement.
{"step": "N2O* → NO* + N*", "covered_by": "CH2CHCH2*, 3 in the cell, or 2.9 a nm²", "face": "Ru(0001)", "about": "Part of a network of reactions for the thermal atomic layer deposition of Ru on itself. The slab was cut from the crystal at rev-vdW-DF2's lattice (a = 2.711, c = 4.276 Å), and is 6.4 Å thick, with its lowest 50% of atoms held. In rev-vdW-DF2's tests of this slab with Cl, CO and an adatom, a finer k-mesh than the energies' moved an energy of adsorption by up to 0.01 eV (0.5%), a wider cell (where the site was the same) by 0.01 eV (0.6%), and more held layers by 0.07 eV (3.3%), where the percentages are of those energies' mean size.", "method": "Plane-wave PAW DFT in our DFT code. rev-vdW-DF2 made the structures and vibrations, from starts that learned potentials proposed, and r²SCAN+rVV10, optB88-vdW and RPBE are single points on those structures. optB88-vdW is close kin to rev-vdW-DF2, so their agreement shows little. RPBE has no dispersion, so it binds large fragments too weakly, to the slab and to each other. A star marks what is adsorbed. Energies are electronic, with no zero-point energy unless they say so. PET-MAD ran with D3 dispersion. The slab is Ru64, with its lowest 32 atoms held, in a cell of 1.02 nm² by 22.5 Å, with a dipole correction. Its k-mesh is 2×2 shifted for structures and 3×3 shifted for energies, which are extrapolated from a Gaussian smearing of 0.2 eV. Each energy had a search for lower electronic states. rev-vdW-DF2's also tested for a magnet, and the other methods have spin only where it found one. In a bond or a structure the slab's atoms are marked (s) and the layer's (l), and z is from the slab's highest atom under the layer alone. Atoms count as bonded within 1.22 times the sum of their covalent radii plus 0.1 Å, and hollows of different stacking aren't told apart. Wavenumbers are with the slab held still, so by the reduced mass the stretch of a bond to one of its atoms is too low, by up to about half where that atom is much the lighter. The layer is held still too, so the stretch of a heavy atom's bond to one of its light atoms can be several times too low. The layer's copies are spectators, and whatever the equation names is added to them. Every structure has that same count, which stay whole on the slab but are arranged anew, and its energy is taken against the layer alone, as its own search arranged it, which needn't be the lowest way. What is added can squeeze the spectators into the rest of a small cell, which can cost more than on a wide face at this coverage. Only a metal atom that is added, bare or in a complex, may bond to spectators, and not if one of its ligands is their like. Any other bond to one counts as another species, and so as another step. Whether such a layer would form, or last at a process's temperature, isn't tested here. Each reactant and product is at its lowest found, in a cell of its own with the whole layer. But N2O* was sought by landing the free molecule, so a lower form may lie behind a barrier. A path may pass through such a form, and the values still count from the given one.", "the_layer_alone_in_rev-vdW-DF2": {"copies_by_their_bonds": {"C to 1 Ru (×3)": 2, "C to 1 Ru; C to 2 Ru (×2)": 1}}, "search": "The learned potential PET-MAD began 18 scans and 40 guesses with the bonds half made, tried tops in 64 further arrangements of the spectators, and refined the lowest. DFT tried 3 of its lowest paths, and a lower one may exist. Moves between sites, of the spectators too, are taken to be faster than the step.", "known_errors": ["Against 15 barriers of small molecules on Ru, Rh, Ir and NiAl, derived from measurements (three are those of functionals that match molecular beams, one of them RPBE), the mean absolute error was 0.41 eV (46% of the mean size) in rev-vdW-DF2, 0.50 (55%) in r²SCAN+rVV10, 0.35 (39%) in optB88-vdW and 0.16 (18%) in RPBE. On average rev-vdW-DF2 put the 7 from the gas 0.56 eV (77%) too low, the 5 splittings on the surface 0.29 eV (31%) too low and the 3 recombinations 0.28 eV (22%) too high. In rev-vdW-DF2, 29 differences between them of over 0.2 eV (0.87 on average) were 58% off, and 86% had the right sign. So rev-vdW-DF2 missed our pass mark (0.2 eV and 25%, with differences under 50% off and 85% right in sign). RPBE met it. Trends between faces are barely tested. No measured case had a halogen, a precursor or a large ligand, or was on Mo or a silicide.", "That check is of clean faces. Among spectators only two values were checked, water's binding among O on Ru and CO's barrier to burning among O on Rh (with 0.44 of a layer, against the measured 0.5), and the mean absolute error was 0.18 eV (20% of the mean size) in rev-vdW-DF2, 0.33 (37%) in r²SCAN+rVV10, 0.18 (21%) in optB88-vdW and 0.27 (30%) in RPBE. These are too few for a pass.", "A lower arrangement may exist. A fragment that is no step's reactant has seldom had such a start.", "Of 161 random states and tops on covered faces, a search twice as long from another seed found one lower by over 0.1 eV for 29 (18%), by 1.12 eV at most, and only a higher one for 25. It found one for 1 of the 2 that had none.", "In 14 random cases with no spin in the narrower cells, VASP's r²SCAN+rVV10 gave the saddles' heights over their two ends within 0.008 eV of this program's on average (1.0% of their mean size), and 0.04 eV at worst."], "outcome": "The top is a saddle that was converged on DFT's forces, with a negative curvature along its mode. DFT relaxations from its two sides gave the structures before and after it. Those could stop at 0.05 eV/Å, so either may be a shelf and no true minimum.", "top_above_the_reactants_eV": {"covered": {"rev-vdW-DF2": 0.15, "r²SCAN+rVV10": 0.21, "optB88-vdW": 0.1, "RPBE": 0.09, "range": "0.12 eV, 87% of their mean size (0.11 eV without RPBE)"}}, "top_above_the_free_molecule_eV": {"covered": {"rev-vdW-DF2": -1.41, "r²SCAN+rVV10": -1.6, "optB88-vdW": -1.43, "RPBE": -0.17, "range": "1.43 eV, 124% of their mean size (0.19 eV without RPBE)", "signs": "agree"}, "clean": {"rev-vdW-DF2": -1.18, "r²SCAN+rVV10": -1.37, "optB88-vdW": -1.15, "RPBE": -0.15}}, "top_above_the_products_eV": {"covered": {"rev-vdW-DF2": 2.19, "r²SCAN+rVV10": 2.32, "optB88-vdW": 2.07, "RPBE": 2.03, "range": "0.29 eV, 13% of their mean size (0.25 eV without RPBE)"}, "clean": {"rev-vdW-DF2": 2.23, "r²SCAN+rVV10": 2.34, "optB88-vdW": 2.22, "RPBE": 2.25}}, "reaction_energy_eV": {"covered": {"rev-vdW-DF2": -2.05, "r²SCAN+rVV10": -2.11, "optB88-vdW": -1.97, "RPBE": -1.94, "range": "0.17 eV, 8% of their mean size (0.14 eV without RPBE)", "signs": "agree"}}, "rise_of_the_top_from_the_clean_face_eV": {"rev-vdW-DF2": -0.23, "r²SCAN+rVV10": -0.23, "optB88-vdW": -0.28, "RPBE": -0.02, "range": "0.26 eV, 137% of their mean size (0.05 eV without RPBE)", "signs": "too near zero to tell"}, "entrance": "PET-MAD pressed the molecule through the layer onto the slab and lifted it off in several ways, and DFT relaxed only the highest point of the lowest one or two, with the height of its centre held and springs that keep its bonds from stretching far, which can raise it. A point whose layer then moved by over 0.8 Å is passed over, so the easiest way in may be lower. It lay 3.9 Å from the slab, and at -0.29 eV against the free molecule in rev-vdW-DF2. So no clear barrier over the gas was seen, but the potential may hide one further in.", "rates": {"about": "By transition-state theory, at kT/h over the highest in free energy of the top and the two sides, with no tunnelling, diffusion or count of equivalent paths. Where two fragments meet, a constant is per site, and is to be multiplied by both coverages. The adsorbate's atoms vibrate harmonically on a rigid slab, with imaginary modes and those under 50 cm⁻¹ raised to that, which understates the entropy of what is loosely bound. They leave out the layer's own vibrations and the entropy of its arrangements.", "°C": [200, 300, 400], "forward": {"rev-vdW-DF2_zero_point_change_to_the_top_eV": -0.02, "rev-vdW-DF2_prefactor_over_the_top_at_300_°C_per_s": "6.1e+12", "log10_rate_constant_per_s": {"rev-vdW-DF2": [11.4, 11.7, 11.9], "r²SCAN+rVV10": [10.8, 11.2, 11.5], "optB88-vdW": [12.0, 12.2, 12.3], "RPBE": [12.1, 12.2, 12.3], "range": [1.3, 1.0, 0.8], "range_without_RPBE": [1.2, 1.0, 0.8]}}, "backward": {"rev-vdW-DF2_zero_point_change_to_the_top_eV": -0.03, "rev-vdW-DF2_prefactor_over_the_top_at_300_°C_per_s": "4.3e+12", "log10_rate_constant_per_s": {"rev-vdW-DF2": [-10.4, -6.4, -3.5], "r²SCAN+rVV10": [-11.7, -7.5, -4.5], "optB88-vdW": [-9.1, -5.3, -2.6], "RPBE": [-8.7, -5.0, -2.3], "range": [3.0, 2.5, 2.2], "range_without_RPBE": [2.6, 2.2, 1.9]}}, "from_the_gas": {"about": "Of an ideal gas that is trapped at every collision, and then either leaves or takes this step, on 15 sites a nm². It assumes a free way to where the path begins, which may be a ready hole in the layer, so the real chance may be orders of magnitude lower.", "collisions_per_site_and_s_at_10_Pa": [12000.0, 11000.0, 10000.0], "log10_chance_per_collision_if_the_way_in_is_free": {"rev-vdW-DF2": [0.0, 0.0, 0.0], "r²SCAN+rVV10": [0.0, 0.0, 0.0], "optB88-vdW": [0.0, 0.0, 0.0], "RPBE": [-2.0, -2.3, -2.5], "range": [2.0, 2.3, 2.5], "range_without_RPBE": [0.0, 0.0, 0.0]}}}, "in_rev-vdW-DF2": {"apart": {"N2O*": "N to 3 Ru; N to 1 Ru; O to 1 Ru", "N*": "N to 3 Ru", "NO*": "N to 3 Ru"}, "along_the_path": {"before": {"eV_against_the_top_on_the_structures_mesh": -0.14, "parting_N1–N2_Å": 1.37, "bonded": "N to 3 Ru; N to 1 Ru; O to 1 Ru"}, "top": {"eV_against_the_top_on_the_structures_mesh": 0.0, "parting_N1–N2_Å": 1.69, "bonded": "N to 3 Ru; N to 1 Ru; O to 1 Ru"}, "after": {"eV_against_the_top_on_the_structures_mesh": -1.68, "parting_N1–N2_Å": 2.85, "bonded": "N to 3 Ru (×2); O to 1 Ru"}}, "at_the_top": {"bonds_to_the_slab_Å": {"N1–Ru(s)": [1.95, 2.02, 2.03], "N2–Ru(s)": [2.08], "O3–Ru(s)": [2.14]}, "own_bonds_Å": {"N1–N2": 1.69, "N2–O3": 1.3}, "bader_charge_e": -1.32, "bader_charges_e": {"N1": -0.73, "N2": -0.0, "O3": -0.59}, "work_function_eV": {"the_layer_alone": 3.92, "with_it": 4.29}, "wavenumbers_cm-1": "322i 196 227 341 410 464 509 608 1022", "to_the_nearest_spectators_Å": ["O3–H(l) 2.37", "N2–H(l) 2.42", "N1–H(l) 2.55"], "structure_Å": "N1 0.00 0.00 1.16; N2 -0.48 1.42 1.94; O3 -1.78 1.48 1.97; Ru(s) -1.30 -0.81 -0.06; Ru(s) 1.47 -0.76 0.00; Ru(s) 0.08 1.64 -0.05; Ru(s) -2.58 1.61 -0.01; H(l) -2.54 -0.70 2.48; H(l) 0.77 3.38 2.61; H(l) 0.27 -2.16 2.48"}}, "run_times": ["a search for a fragment's layers with the learned potential PET-MAD (136 atoms): 3,846 s on 16 vCPUs (AMD EPYC).", "anneals by molecular dynamics, and relaxations with a learned potential, and not DFT (88 atoms): 125 s on one shared H100.", "relaxations with a learned potential, and not DFT (88 atoms): 2 s on one shared H100.", "rev-vdW-DF2 relaxation of a slab in our DFT code, 4 runs (88 atoms): 64 to 194 s each on 16 vCPUs (AMD EPYC).", "rev-vdW-DF2 single point on a slab in our DFT code, with a search for lower electronic states, 4 runs (88 to 91 atoms): 33 to 490 s each on 16 vCPUs (AMD EPYC, Intel Xeon).", "a search for a fragment's poses with the learned potential PET-MAD (67 atoms): 562 s on 16 vCPUs (AMD EPYC).", "a search for a step's saddles with the learned potential PET-MAD, 2 runs (67 to 91 atoms): 341 to 1,021 s each on 16 vCPUs (AMD EPYC, Intel Xeon).", "a search for a fragment's poses among spectators with the learned potential PET-MAD (91 atoms): 680 s on 16 vCPUs (AMD EPYC).", "rev-vdW-DF2 search for a saddle and its ends in our DFT code, with the learned potential PET-MAD choosing the steps (91 atoms): 1,364 s on 16 vCPUs (Intel Xeon).", "r²SCAN+rVV10 single point on a slab in our DFT code, with a search for lower electronic states, 2 runs (88 to 91 atoms): 179 to 217 s each on 16 vCPUs (Intel Xeon).", "optB88-vdW single point on a slab in our DFT code, with a search for lower electronic states, 2 runs (88 to 91 atoms): 77 to 106 s each on 16 vCPUs (Intel Xeon).", "RPBE single point on a slab in our DFT code, with a search for lower electronic states, 2 runs (88 to 91 atoms): 43 to 78 s each on 16 vCPUs (AMD EPYC, Intel Xeon).", "rev-vdW-DF2 force constants of an adsorbate by finite differences in our DFT code (91 atoms): 306 s on 16 vCPUs (Intel Xeon)."]}